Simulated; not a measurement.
{"formula": "Ti2P", "space_group": "Pnma", "property": "electric field gradients and quadrupole couplings", "method": {"name": "r²SCAN", "program": "dft", "known_error": "In our tests on 74 crystals, 83 quadrupole couplings of various elements lay typically 10% from the measured ones, and within 25% four times in five, though small ones can be far off."}, "notes": ["The gradients are for atoms at rest. Vzz is the tensor's principal value of largest size. A coupling is the size of eQVzz/h, for the isotope's tabulated quadrupole moment Q (Stone, IAEA, INDC(NDS)-0833, 2021). A site's number counts its element's sites in the structure's order."], "caution": "Some of these results are doubtful; see the notes after them.", "values": {"sites": {"Ti1": {"Vzz_1e21_V_per_m2": -1.11, "asymmetry": 0.14, "Vzz_axis": "at 64° to its shortest bond (to P)", "isotope": "49Ti", "quadrupole_coupling_size_MHz": 6.62, "highest_NQR_line_MHz": 1.42}, "Ti2": {"Vzz_1e21_V_per_m2": -0.98, "asymmetry": 0.34, "Vzz_axis": "at 72° to its shortest bond (to P)", "isotope": "49Ti", "quadrupole_coupling_size_MHz": 5.88, "highest_NQR_line_MHz": 1.24}, "P": {"Vzz_1e21_V_per_m2": 2.86, "asymmetry": 0.33}}}, "structure": {"cell": {"a": 6.459, "b": 3.435, "c": 7.95}, "sites": [["Ti", "4c", 0.0396, 0.25, 0.1704], ["Ti", "4c", 0.1381, 0.25, 0.5636], ["P", "4c", 0.2519, 0.25, 0.8631]], "relaxed_in": "r²SCAN", "starting_structure": "a calculated one from the Open Quantum Materials Database"}, "ground_state": {"method": "r²SCAN", "program": "dft", "energy_above_hull_meV_per_atom": 0, "magnetic_order": "none"}, "notes_on_the_results": {"notes": ["At P, a coarser mesh of k-points may change the gradient by up to a quarter, or by 0.04 × 10²¹ V/m² where it is small."]}, "run_times": {"this_property": ["r²SCAN single point with electric field gradients, 2 runs (12 atoms): 7 s (540 k-points) and 14 s (1,092 k-points) on 16 vCPUs (AMD EPYC)."]}}